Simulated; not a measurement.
{"title": "Diffusion of Nb through ordered Ti₂CN, by Ti vacancies", "series": ["Guests in ordered Ti₂CN, on the Ti site", "Nb in conducting nitrides, on a metal's site"], "method": "Plane-wave PAW DFT in our DFT code, in a neutral periodic cell of the ideal crystal, of fixed size, at 0 K, with no zero-point energy or spin–orbit coupling. The learned potential PET-OMat-S 1.0 proposed starting structures, and gives none of the values. r²SCAN relaxed them with quicker settings: a 2×2×2 k-mesh, a smearing of 0.2 eV, coarser grids, larger cores for a host's late metals, and plane waves that fade out around 390 eV. r²SCAN's energies are single points at those structures, on a 6×6×6 mesh (interpolated from a coarser one) with that cutoff at 510 eV and a search for lower electronic and magnetic states, and are extrapolated from a smearing of 0.1 eV to none. PBEsol, RPBE and optB86b-vdW gave single points on the coarse mesh, with spin only where r²SCAN has moments and with those structures stretched to each one's own lattice, and take r²SCAN's correction for the mesh.", "search": "The potential found 28 forms and tried 118 paths between them. r²SCAN then made 15 relaxations, screened the saddles that could matter by single points, and made 6 climbing-image elastic bands, from bent starts. No saddle's vibrations were calculated. The search allows one vacancy, within 5.4 Å of the guest, and at most one host atom on a wrong site, so it leaves out clusters of vacancies. This is diffusion through the perfect lattice, while in a real film grain boundaries are often much faster.", "definitions": "The migration barrier is the highest saddle of the lowest path found on which the guest can travel without end, over the defect's lowest form. The pair has to travel as a whole, so the vacancy must also get round the guest, or leave it and come back. A binding energy is positive where the two attract. The activation energies are the highest saddle over the lone guest on its site, with and without the cost of making the vacancy, and hold at low temperature while few guests are paired. But where a vacancy costs less than the binding energy, most guests on these sites are paired in equilibrium, so the one with equilibrium vacancies counts from the pair, and equals the migration barrier. Clusters aren't allowed for. A guest that prefers another sort of site has to pay that difference too. A removed host atom joins its own pure element (hexagonal close-packed Ti; diamond; N₂ gas), so energies for different sites aren't for one equilibrium. A relaxation volume is by how much the defect would swell the crystal at a fixed shape (which the bulk modulus also assumes), and directions are on the conventional cell's three axes.", "known_errors": "Against measurements, the main method's activation energies with equilibrium vacancies, taken at a pure element's chemical potential or midway between the two and not at these records' narrower limits, were 51% off on average (2.25 eV, and at worst 101% too high, for Mo in MoSi₂) for 10 cases in TiC, ZrC, NbC, NiAl, MoSi₂, TiSi₂, CoSi₂ and TiN, and 9 were too high. That misses our mark for the values. The other functionals erred alike. The cell's size and the search's limits explain a part. The rest, which wasn't tested, is probably that real samples are off stoichiometry, and diffuse by clusters of defects or along boundaries. So diffusion in a real film may be many decades faster. The barrier wasn't checked apart from the other terms. In tests, a final mesh 1.6 times as dense moved 9 barriers by 0.01 eV on average (0.4% of their size, and 0.03 eV at most), and 21 vacancies' formation energies by 0.03 eV on average (1.4% of their size, and 0.13 eV at most). Cells of twice the size moved 14 barriers by 0.09 eV on average (3.0% of their size, and 0.39 eV at most), and 12 vacancies' formation energies by 0.07 eV on average (2.3% of their size, and 0.29 eV at most). VASP in our DFT code's place moved 7 barriers by 0.01 eV on average (0.3% of their size, and 0.02 eV at most), and 4 vacancies' formation energies by 0.01 eV on average (0.3% of their size, and 0.02 eV at most). The search can miss a lower path or form. Of 53 routes that a test searched again, twice as hard and with other potentials, 4 ended with a saddle or a resting form over 0.1 eV lower, and 2 with one that much higher, by up to 23% of the barrier. Binding energies are less sure in proportion. The denser mesh moved 7 of them by 0.03 eV on average (9% of their size, and 0.06 eV at most), and the larger cells moved 10 by 0.04 eV (10%, and 0.14 eV at most).", "host": {"name": "ordered Ti₂CN", "structure": "rock salt with C and N in the γ-LiFeO₂ order, as a model of the random alloy", "space_group": "I4_1/amd (141)", "r²SCAN lattice constants, Å": [4.272, 4.272, 8.582], "r²SCAN bulk modulus, GPa": 280, "supercell": "128 sites, at least 12.08 Å from their images", "formation energy, eV per atom": {"r²SCAN": -1.54, "PBEsol": -1.47, "RPBE": -1.24, "optB86b-vdW": -1.49}, "r²SCAN mean Bader charges, e": {"Ti": 1.83, "C": -1.9, "N": -1.76}}, "values": {"migration barrier, eV": {"r²SCAN": 4.75, "PBEsol": 4.82, "RPBE": 4.49, "optB86b-vdW": 4.69}, "vacancy's formation energy, eV": {"against pure Ti": {"r²SCAN": 5.65, "PBEsol": 6.03, "RPBE": 5.2, "optB86b-vdW": 5.8}}, "activation energy with equilibrium vacancies, eV": {"against pure Ti": {"r²SCAN": 10.18, "PBEsol": 10.63, "RPBE": 9.5, "optB86b-vdW": 10.28}}, "binding energy of the lowest pair, eV": {"r²SCAN": 0.22, "PBEsol": 0.22, "RPBE": 0.2, "optB86b-vdW": 0.21}, "activation energy at a fixed concentration of vacancies, eV": {"r²SCAN": 4.53, "PBEsol": 4.6, "RPBE": 4.29, "optB86b-vdW": 4.48}, "r²SCAN binding energy of a pair 5.25 Å apart, partly with the quicker settings, eV": 0.03, "the path's highest hop that moves the guest": {"in which": "the guest moves 2.92 Å", "its top over the lowest pair, eV": {"r²SCAN": 4.75, "PBEsol": 4.82, "RPBE": 4.49, "optB86b-vdW": 4.69}}, "directions": "That barrier is for travel along [1 0 0] or any equivalent. A vacancy that goes further than 5.4 Å from the guest wasn't tried, and might open more directions at that barrier.", "migration barrier in all three dimensions (an upper bound), eV": {"r²SCAN": 5.36, "PBEsol": 5.51, "RPBE": 5.06, "optB86b-vdW": 5.35}, "agreement": "r²SCAN, PBEsol, RPBE and optB86b-vdW put the migration barrier from 4.49 to 4.82 eV, a spread of 7% of r²SCAN's value."}, "rates": {"about": "Each is log₁₀ of a rate in s⁻¹, as ν exp(−E/kT) with that functional's energy. ν is 5.3 THz, the frequency in a sine-shaped well of the limiting hop's r²SCAN height, length and mass. That leaves out the entropy and the number of equivalent hops, which can add two or more decades, and an error of 0.1 eV is 0.75 decades at 400 °C.", "one pair's passages over the highest saddle": {"100 °C": {"r²SCAN": -51.4, "PBEsol": -52.3, "RPBE": -47.9, "optB86b-vdW": -50.6}, "400 °C": {"r²SCAN": -22.8, "PBEsol": -23.3, "RPBE": -20.9, "optB86b-vdW": -22.4}, "800 °C": {"r²SCAN": -9.6, "PBEsol": -9.9, "RPBE": -8.4, "optB86b-vdW": -9.3}}}, "the lowest form, in r²SCAN": {"form": "The guest is on a site of Ti, 0.08 Å from its centre. Empty site: Ti (2.9 Å from the guest).", "guest's nearest atoms' distances, Å": {"N": [2.1, 2.2, 2.22], "C": [2.12, 2.14, 2.21]}, "guest's Bader charge, e": 2.0, "guest's Bader volume, Å³": 10.4, "guest's moment, μB": 0.0, "relaxation volume, Å³": 0.8, "atoms around the guest (x y z from it, Å)": "N -2.10 0.15 -0.03; C 0.10 -2.11 -0.03; C 0.05 0.04 2.14; N 0.05 0.04 -2.20; C 0.06 2.21 -0.03; N 2.22 0.05 -0.03; Ti 0.02 -2.10 2.07; Ti -2.09 -0.01 2.11; Ti 0.02 -2.10 -2.12; Ti -2.08 0.00 -2.17; Ti 0.05 2.19 2.09; Ti -2.09 2.23 -0.05; Ti 2.20 0.03 2.14; Ti 2.23 -2.11 -0.05; Ti 0.06 2.19 -2.16; Ti 2.20 2.20 -0.05; Ti 2.20 0.04 -2.21"}, "the highest saddle, in r²SCAN": {"on a hop in which": "the guest moves 2.92 Å", "guest's nearest atoms' distances, Å": {"N": [1.92, 1.92], "C": [2.31, 2.31]}, "guest's Bader charge, e": 1.97, "guest's Bader volume, Å³": 11.6, "guest's moment, μB": 0.0, "relaxation volume, Å³": 6.2, "atoms around the guest (x y z from it, Å)": "N -1.36 -0.20 -1.34; N 1.36 -0.20 1.34; C 1.00 1.83 -1.00; C -1.00 1.83 1.00; Ti -1.16 2.06 -1.15; Ti 1.16 2.06 1.15; C 1.03 -2.24 -1.02; C -1.03 -2.24 1.02; Ti -1.10 -2.37 -1.08; Ti 1.10 -2.37 1.08; C 1.05 -0.19 -3.30; C -1.05 -0.19 3.30; Ti -1.07 -0.19 -3.29; Ti 1.07 -0.19 3.29; Ti 3.29 -0.19 1.10; Ti -3.29 -0.19 -1.10; N 3.32 -0.19 -1.05; N -3.32 -0.19 1.05"}, "path": {"about": "Energies here are r²SCAN's with the quicker settings, over form A, which is the lowest with the final ones. These hops can be repeated without end, and each round advances the guest by 2.14 Å along [1 0 0] on average.", "forms": {"A": {"energy, eV": 0.0, "form": "The guest is on a site of Ti, 0.08 Å from its centre. Empty site: Ti (2.9 Å from the guest)."}, "B": {"energy, eV": 0.19, "form": "The guest is on a site of Ti, 0.02 Å from its centre. Empty site: Ti (5.3 Å from the guest)."}, "C": {"energy, eV": 0.03, "form": "The guest is on a site of Ti, 0.07 Å from its centre. Empty site: Ti (3.0 Å from the guest)."}, "D": {"energy, eV": 0.02, "form": "The guest is on a site of Ti, 0.07 Å from its centre. Empty site: Ti (3.0 Å from the guest)."}}, "hops": [{"from": "A", "to": "B", "in which": "an atom of Ti moves 2.89 Å", "top, eV": 4.56}, {"from": "B", "to": "C", "in which": "an atom of Ti moves 2.88 Å", "top, eV": 4.63}, {"from": "C", "to": "D", "in which": "an atom of Ti moves 2.91 Å", "top, eV": 4.63}, {"from": "D", "to": "D", "in which": "the guest moves 2.92 Å", "top, eV": 4.69}, {"from": "D", "to": "C", "in which": "an atom of Ti moves 2.91 Å", "top, eV": 4.63}, {"from": "C", "to": "B", "in which": "an atom of Ti moves 2.88 Å", "top, eV": 4.63}, {"from": "B", "to": "A", "in which": "an atom of Ti moves 2.89 Å", "top, eV": 4.56}]}, "run_times": ["r²SCAN relaxation of the perfect supercell, in our DFT code (128 atoms): 63 s on 16 vCPUs (AMD EPYC).", "r²SCAN single points at the full cutoff, on the fine mesh with a search for lower electronic states, and on the coarse mesh, in our DFT code, 2 runs (127 to 128 atoms): 909 to 1,407 s each on 16 vCPUs (AMD EPYC).", "single points in PBEsol, RPBE, optB86b-vdW, in our DFT code, 2 runs (127 to 128 atoms): 143 to 156 s each on 8 vCPUs (AMD EPYC).", "relaxations of a reference crystal or molecule in each functional, in our DFT code, 10 runs (1 to 8 atoms): 5 to 119 s each on 8 vCPUs (AMD EPYC).", "a search for forms and paths with the learned potential PET-OMat-S 1.0, which only proposes structures (127 atoms): 835 s on 8 vCPUs (AMD EPYC).", "a stretch of the search for the lowest path, which is many r²SCAN relaxations and elastic bands, in our DFT code (127 atoms): 130 s on one H100.", "r²SCAN single points at the full cutoff, on the fine mesh with a search for lower electronic states, and on the coarse mesh, in our DFT code, 6 runs (127 to 128 atoms): 38 to 52 s each on one H100.", "single points in PBEsol, RPBE, optB86b-vdW, in our DFT code, 2 runs (127 to 128 atoms): 13 to 31 s each on one H100.", "a search for single sites' forms with the learned potential PET-OMat-S 1.0, which only proposes structures, 2 runs (127 to 128 atoms): 56 to 212 s each on 4 vCPUs (AMD EPYC, Intel Xeon).", "r²SCAN relaxations of one site, in our DFT code, 2 runs (127 to 128 atoms): 302 to 420 s each on 8 vCPUs (AMD EPYC, Intel Xeon Platinum 8488C)."]}